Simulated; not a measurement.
{"formula": "Cs3La2BiSe6", "space_group": "C2/m", "property": "Bader charges", "method": {"name": "r²SCAN+rVV10, with Bader's analysis of the density", "program": "our DFT code", "known_error": "In our tests on over 100 crystals, our DFT code's and VASP's mean charges of an element differed by 0.01 e in the median, and by about 0.3 e at most, in perchlorates, where our DFT code's match a calculation with all the electrons."}, "notes": ["A Bader charge is not an oxidation state: in a salt it's usually smaller, and in an alloy it also counts how the atoms share the space.", "Our own script averages the atoms' charges, and gives any maximum of the density on a bond between two like atoms of a non-metal or metalloid to those atoms.", "The values leave out spin–orbit coupling.", "The remaining notes are on the crystal's structure and ground state.", "Without spin–orbit coupling, the gap in r²SCAN+rVV10 of a compound of Pb, Bi or Po can be far wider than the real one, as it is in PbTe and Bi₂Te₃.", "With spin–orbit coupling a gap in r²SCAN+rVV10 is usually too narrow, so it needn't be nearer the real one than the gap without."], "structure": {"cell": {"a": 7.632, "b": 13.22, "c": 8.704, "beta": 107}, "sites": [["Cs", "2a", 0, 0, 0], ["Cs", "4g", 0, 0.3331, 0], ["La", "4h", 0, 0.1667, 0.5], ["Bi", "2d", 0, 0.5, 0.5], ["Se", "4i", 0.2357, 0, 0.6939], ["Se", "8j", 0.2291, 0.3355, 0.6936]], "relaxed_in": "r²SCAN+rVV10", "starting_structure": "a calculated one from the Alexandria database"}, "values": {"mean_charges_e": {"Cs": 0.77, "La": 1.86, "Bi": 1.2, "Se": -1.21}, "mean_basin_volumes_Å3": {"Cs": 38.7, "La": 22.5, "Bi": 24.6, "Se": 39.0}}, "ground_state": {"method": "r²SCAN+rVV10", "program": "our DFT code", "energy_above_hull_meV_per_atom": 2, "magnetic_order": "none"}, "run_times": {"this_property": ["Our DFT code, r²SCAN+rVV10 single point with Bader charges (12 atoms, 100 k-points): 23 s on 16 vCPUs (Intel Xeon)."]}}